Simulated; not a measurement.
{"formula": "Sr2NbN3", "space_group": "C2/c", "property": "refractive index and optical absorption", "method": {"name": "r²SCAN by independent particles, moved to HSE06's gap, without excitons, local fields, phonons or spin–orbit coupling", "program": "dft", "known_error": "In our tests on 54 crystals with direct gaps over 1.2 eV, it missed the refractive index measured below the gap by 3% on average, while Abbe numbers were about a quarter too high, and absorption near the edge was often only half the measured."}, "notes": ["The onsets share the error of HSE06's gap. In our tests on 150 semiconductors to which it gave 1 to 4 eV, HSE06 missed the measured gap by 0.3 eV on average, and was up to about 1 eV too narrow in ionic ones.", "Coordinates of k are in the reciprocal axes of the conventional cell.", "The remaining notes are on the crystal's structure and ground state.", "A crystal with this formula and space group has been made, but this one began from another, predicted structure, and needn't have the same arrangement of atoms.", "The gap in r²SCAN is typically 20 to 30% too narrow, by our tests."], "structure": {"cell": {"a": 10.952, "b": 7.151, "c": 6.055, "beta": 117.73}, "sites": [["Sr", "8f", 0.1673, 0.0908, 0.0791], ["Nb", "4e", 0, 0.4233, 0.25], ["N", "4e", 0, 0.1523, 0.25], ["N", "8f", 0.134, 0.4426, 0.0589]], "relaxed_in": "r²SCAN", "starting_structure": "a guess, made by putting other elements into another crystal's structure, and relaxing or resizing it with learned potentials"}, "values": {"refractive_index_at_long_wavelengths": 2.44, "electronic_permittivity": 5.97, "refractive_index_at_589_nm": 2.67, "refractive_index_at_589_nm_by_polarisation": {"nearly perpendicular to the bc plane": 2.54, "along b": 2.59, "at 4° from c": 2.86}, "birefringence_at_long_wavelengths": 0.189, "birefringence_at_589_nm": 0.32, "abbe_number": null, "onset_of_direct_absorption_at_1_per_μm_eV": 2.41, "onset_above_band_gap_eV": 0.44, "onset_of_direct_absorption_at_10_per_μm_eV": 2.96, "direct_absorption_at_589_nm_per_μm": 0, "efficiency_of_an_ideal_solar_cell_0.5_μm_thick_by_direct_absorption_percent": 11.0}, "ground_state": {"method": "r²SCAN", "program": "dft", "energy_above_hull_meV_per_atom": 96, "magnetic_order": "none"}, "notes_on_the_results": {"notes": ["Every transition is moved up by 0.66 eV, which makes the least direct gap 2.40 eV, as in HSE06. The band gap in HSE06 is 1.97 eV, and without phonons nothing is absorbed between the two.", "The transition across r²SCAN's least direct gap, at a point near k = (0.54, 0, −0.3), is allowed: its Kane energy 2|p|²/m is 1.16 eV, as a mean over polarisations.", "Some polarisation reaches 1 per μm at 2.40 eV, and at 2.72 eV all of them do, a spread of 0.32 eV. The first polarisation lies at 27° from c and the last at 53° from a, 89° apart.", "Up to 9 eV, the mean ε₂, smoothed by 0.1 eV, has peaks of 4.3 at 3.2 eV, 5.5 at 4.6 eV and 7.2 at 7.0 eV.", "The mean index rises by 0.2866 from 656 to 486 nm, for an Abbe number of 5.8, which doesn't count, since the crystal absorbs at or near those wavelengths.", "Sunlight (AM1.5G) offers 15.2 mA/cm² above the band gap of 1.97 eV, of which a film 500 nm thick on a mirror, with no reflection at its front, absorbs 7.2 by direct transitions. With only the radiative loss of a perfect absorber with that gap, a film's efficiency would be 11.0%. With so indirect a gap a real film also absorbs with a phonon's help, as silicon does, and could be far more efficient.", "The remaining notes are on the crystal's structure and ground state.", "The crystal lies 96 meV per atom above another structure of this formula, one from the Materials Project in space group C2/c too but with its atoms arranged differently."]}, "run_times": {"this_property": ["HSE06 single point with band energies (12 atoms, 75 k-points, bands at 3 k-points): 27 s on 16 vCPUs (Intel Xeon).", "r²SCAN single point with independent-particle optics (12 atoms, 80 k-points, 121 bands, k·p interpolation between the k-points): 61 s on 4 vCPUs (Intel Xeon).", "r²SCAN single point with independent-particle optics (12 atoms, 80 k-points, 1 k-point for the optics, 49 empty bands): 21 s on 4 vCPUs (Intel Xeon).", "Together these used 13 vCPU-minutes."]}}